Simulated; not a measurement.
{"film": "amorphous In–Ga–Zn oxide (In:Ga:Zn = 2:1:1)", "defect": "one added H", "method": "Plane-wave PAW DFT in VASP 6.6.1, with the potentials In_d, Ga_d_GW, Zn, O and H, at 450 eV, in a periodic amorphous cell of about 72 metal atoms, made self-consistent at the one k-point (¼, ¼, ¼). Each run begins with a rough one in PBEsol, which in a charged cell gives a BRMIX warning, as it starts from neutral atoms. Every run is a single point at a structure that r²SCAN relaxed in our DFT code, in a cell that a learned potential had quenched. A defect's structure is a minimum from a search about one site. It needn't be the lowest there, nor its charge the stable one. The cell has one defect for about 100 O, and a uniform background cancels any charge. Its O are matched to the perfect film's by the least movement, which also names any vacant site, and a distance from the defect is from the nearest of that site and its H. r²SCAN and LAK are meta-GGAs, and HSE06 is a screened hybrid. A quadrupole coupling, as NMR sees it, is C_Q = eQV_zz/h, where V_zz is the largest principal value in size of the electric field gradient at the nucleus, with the atoms at rest and no spin. η is that tensor's asymmetry, from 0 to 1, and near 1 the sign of C_Q means little. Q is 2.85783 for ²H, −25.58 for ¹⁷O, 772 for ¹¹⁵In, 107 for ⁷¹Ga and 122 for ⁶⁷Zn, in mb (Pyykkö, Mol. Phys. 116, 1328, 2018), the last good to 8%. The cores are frozen, so their polarisation is left out. The atoms described are any H, any hydroxyl's O, the nearest metal to any H on metal and, where electrons are trapped, the nearby metal or pair of metals whose spheres gain most s electrons in r²SCAN. Beside an H, those must also match the metals that hold the electrons in our DFT code. If that leaves no O or no metal, the most changed one is added, which is that within 4 Å whose 1s level the defect moves most, up or down. In, Ga and Zn count as bonded to O within 2.65, 2.35 and 2.5 Å, and to H within 2.45, 2.2 and 2.25, and H to O within 1.3.", "film's_making": "The film is modelled by 8 cubic, periodic and stoichiometric cells of 171 atoms, with no surface and no hydrogen of their own. A learned potential cooled each from a melt, at 10 K/ps from 1,900 to 700 K, at no pressure. r²SCAN relaxed the cells to zero pressure, though a cube keeps a shear stress of about 1 GPa, and aged them: it put a vacancy (neutral, and +2) or a proton at each O, or a hydride beside each metal atom, relaxed, undid that and relaxed again, and kept any form that was over 0.04 eV lower with no O–O or metal–metal bond. A wider search can still find lower ones. A sputtered or ALD film isn't made so, and its structure may differ.", "known_errors": "Against PySCF's r²SCAN with all electrons in 11 small molecules, the gradients at In, Ga and Zn were on average 10 to 12% too small with the usual potentials, and 2 to 4% with semicore ones, which free the next s and p shells. With either they were about 4% too small at O, and 3% too large at H. In four cells of amorphous InGaZnO₄, semicore potentials raised In's by 10%, Ga's by 9% and Zn's by 4%. No value here is corrected for that. In five defects' cells with the usual potentials, a cutoff of 600 eV or four k-points moved an element's in r²SCAN by under 1% on average. No larger cell was tried, and no second code has repeated a film.", "lab_check": "Against seven measured couplings of Zn, Ga and O in crystalline oxides and hydroxides, r²SCAN's median miss was 20%, which misses our bar of 15%, LAK's 20% and HSE06's 18%. r²SCAN's were 20 to 26% too small at three Ga, 43% at the one Zn, and up to 17% too large at three O. With semicore potentials, which we tried afterwards, its median miss was 18%. We found none at In or H, or in a film.", "series": "Quadrupole couplings: added H atoms in amorphous In–Ga–Zn oxide (In:Ga:Zn = 2:1:1)", "cell": {"name": "cell 5, site 170", "atoms_with_no_defect": "In36 Ga18 Zn18 O99", "side_Å": 13.19, "film's_density_g/cm³": 6.1}, "charge": "−1", "hydrogen_is": "a hydroxyl", "atoms_within_4_Å_of_the_defect_or_described_below,_by_their_numbers_in_this_cell,_xyz_in_Å": "H 171: 0.00 0.00 0.00; O 122: 0.05 0.79 0.59; O 128: -0.63 -1.23 -1.13; Zn 59: 0.48 2.46 -0.37; O 85: -1.85 -0.72 1.85; Ga 38: -1.79 -0.17 -2.09; In 25: -1.80 1.47 1.63; O 143: 2.43 -0.91 -1.33; In 27: 1.66 1.04 2.22; In 5: -2.04 -2.23 0.18; Zn 67: -0.20 -1.77 2.51; O 151: -1.55 1.65 -2.15; In 7: 1.06 -2.54 -1.48; O 170: 1.33 1.95 -2.06; Ga 52: 3.13 0.07 0.09; O 130: 1.69 -1.26 2.65; O 127: -1.01 3.22 0.56; O 118: -0.40 -3.21 1.21; O 112: -3.32 -0.72 -1.06; O 157: -0.40 1.55 3.27", "about_this_form": ["A wider search in r²SCAN has since found a lower form at this site and charge.", "In r²SCAN this form's highest filled level lies over the conduction edge or within 0.3 eV of it, so in a larger cell the band may take its electrons.", "Its H is bonded as at charge +1, and metals nearby trap the two further electrons. Except in Ga-rich films with no In, such forms nearly always lie over their site's form at +1 in HSE06, even with the Fermi level at the conduction edge."], "nuclei": [{"nucleus": "²H of atom 171", "is": "a hydroxyl's H", "neighbours_(and_how_many_O_each_metal_has)": "nearest O at 0.987 and 1.78 Å; its O has Zn at 1.97 Å (4 O), In at 2.23 Å (6 O), In at 2.30 Å (5 O)", "C_Q_MHz": {"r²SCAN": 0.228, "LAK": 0.227, "HSE06": 0.229}, "η": {"r²SCAN": 0.01, "LAK": 0.01, "HSE06": 0.01}}, {"nucleus": "¹⁷O of atom 122", "is": "a hydroxyl's O", "neighbours_(and_how_many_O_each_metal_has)": "Zn at 1.97 Å (4 O), In at 2.23 Å (6 O), In at 2.30 Å (5 O); H at 0.987 Å", "from_the_defect_Å": 0.99, "in_the_perfect_film": "Ga at 1.84 Å (4 O), Zn at 1.96 Å (4 O), In at 2.01 Å (5 O)", "moved_from_there_Å": 1.65, "in_the_perfect_film_in_r²SCAN": {"C_Q_MHz": 5.73, "η": 0.66}, "C_Q_MHz": {"r²SCAN": -5.55, "LAK": -5.82, "HSE06": -5.66}, "η": {"r²SCAN": 0.08, "LAK": 0.06, "HSE06": 0.09}}, {"nucleus": "⁷¹Ga of atom 52", "is": "a metal with a share of the trapped electrons", "neighbours": "O at 1.86, 1.93 and 1.97 Å; nearest metal In at 2.76 Å", "from_the_defect_Å": 3.13, "in_the_perfect_film": "O at 1.81, 1.84, 1.88 and 1.92 Å; nearest metal Ga at 3.07 Å", "moved_from_there_Å": 0.31, "s_electrons_gained_in_r²SCAN": 0.1, "in_the_perfect_film_in_r²SCAN": {"C_Q_MHz": -18.6, "η": 0.54}, "C_Q_MHz": {"r²SCAN": -18.7, "LAK": -20.3, "HSE06": -19.6}, "η": {"r²SCAN": 0.65, "LAK": 0.6, "HSE06": 0.63}}, {"nucleus": "¹¹⁵In of atom 27", "is": "a metal with a share of the trapped electrons", "neighbours": "O at 2.17, 2.30, 2.33, 2.36 and 2.43 Å; nearest metal Ga at 2.76 Å", "from_the_defect_Å": 2.96, "in_the_perfect_film": "O at 2.01, 2.07, 2.15, 2.26 and 2.27 Å; nearest metal Zn at 3.08 Å", "moved_from_there_Å": 0.44, "s_electrons_gained_in_r²SCAN": 0.08, "in_the_perfect_film_in_r²SCAN": {"C_Q_MHz": -309, "η": 0.39}, "C_Q_MHz": {"r²SCAN": -240, "LAK": -251, "HSE06": -261}, "η": {"r²SCAN": 0.42, "LAK": 0.42, "HSE06": 0.41}}], "other_atoms_within_4_Å": {"columns": "the atom (and its neighbours), its distance from the defect in Å, C_Q in MHz in the perfect film in r²SCAN, the same here in r²SCAN, LAK and HSE06, and η here in r²SCAN", "rows": ["O 128 (In2Ga) 1.78 4.99 -4.13 -3.92 -4.28 0.83", "Zn 59 (4 O) 2.53 -25.6 34.8 35.4 35.1 0.67", "O 85 (In2Zn2) 2.71 -4.35 -3.24 -3.13 -3.32 0.39", "Ga 38 (4 O) 2.75 -21.2 -18.7 -18.6 -19.4 0.53", "In 25 (6 O, was 5 O) 2.83 -156 -126 -124 -133 0.68", "O 143 (In2Ga) 2.92 5.01 5.57 5.21 5.73 0.48", "In 5 (6 O) 3.03 209 180 177 189 0.62", "Zn 67 (4 O) 3.07 20.7 25.3 25.9 25.8 0.40", "O 151 (In2Ga) 3.12 5.05 5.09 4.73 5.33 0.56", "In 7 (5 O) 3.12 158 -148 -147 -158 0.90", "O 170 (InGaZn) 3.13 4.02 3.98 3.73 4.12 0.72", "O 130 (In3Zn) 3.38 -2.33 -2.44 -2.34 -2.62 0.31", "O 127 (In2Zn2) 3.42 2.64 -1.41 -1.37 -1.44 0.67", "O 118 (In2Zn) 3.46 5.16 -4.75 -4.38 4.96 0.98", "O 112 (In2GaZn) 3.55 -3.98 -3.85 -3.71 -3.92 0.33", "O 157 (In2Zn2) 3.64 -1.61 -1.75 -1.68 -1.74 0.60"]}, "run_times": ["r²SCAN ground state, with core levels and field gradients, in VASP, 2 runs (171 to 172 atoms): 558 to 950 s each on 16 vCPUs (AMD EPYC, Intel Xeon).", "LAK ground state, with core levels and field gradients, in VASP (172 atoms): 690 s on 16 vCPUs (AMD EPYC).", "HSE06 ground state, with core levels and field gradients, in VASP (172 atoms): 4,483 s on 16 vCPUs (AMD EPYC)."]}